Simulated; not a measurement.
{"formula": "BaAu5", "space_group": "P6/mmm", "property": "surface energy and work function", "of": {"face": "(0 0 0 1)", "terminations": ["BaAu2, with 3 Au at 2.27 Å beneath it as cut", "3 Au, with BaAu2 at 2.27 Å beneath it as cut"]}, "method": {"name": "r²SCAN on a slab", "program": "dft", "known_error": "In our r²SCAN tests, work functions were 0.2 eV too low on average and up to 0.7 (37 faces of 16 crystals), and five elements' mean surface energies within 21% of measurement; compounds' are untested."}, "notes": ["The surface stress is rough: in our test on one face of a metal, it went from 0.8 to 1.9 N/m with the mesh and the thickness.", "The cut breaks 20.4 Au–Au (2.82 Å) and 20.4 Ba–Au (3.69 Å) bonds per nm², for the two new faces together.", "The slab's two sides differ, so its energy and stress are their means, and any pair of numbers is in the order of the terminations.", "The slab is bare and stoichiometric. A learned potential (PET-OMat) chose its cut and starting positions, from which r²SCAN relaxed it, with its middle held. A reconstruction may have been missed, and no other thickness was tried.", "The values leave out spin–orbit coupling."], "structure": {"cell": {"a": 5.829, "c": 4.538}, "sites": [["Ba", "1a", 0, 0, 0], ["Au", "2c", "1/3", "2/3", 0], ["Au", "3g", 0.5, 0, 0.5]], "relaxed_in": "r²SCAN", "starting_structure": "a measured one from the Crystallography Open Database", "slab": {"atoms": 24, "thickness_A": 18.2, "surface_cell": {"a": 5.83, "b": 5.83, "gamma": 120.0}}}, "values": {"mean_surface_energy_J_per_m2": 0.89, "work_function_eV": [3.45, 4.67], "mean_tensile_surface_stress_averaged_over_directions_N_per_m": 1.6, "outer_atoms_move_out_from_slab_middle_A": [{"Ba": 0.15, "Au": 0.06}, {"Au": -0.05}]}, "ground_state": {"method": "r²SCAN", "program": "dft", "energy_above_hull_meV_per_atom": 0, "magnetic_order": "none"}, "notes_on_the_results": {"notes": ["Another cut of this face gives 0.92 J/m²."]}, "run_times": {"this_property": ["The learned potential PET-OMat, first guess at the structure, which DFT may not use (6 atoms): 8 s on 4 vCPUs (Intel Xeon).", "The learned potential PET-OMat, screening and relaxations of candidate slabs, 4 runs (at most 112 atoms): from 40 s (1 face) to 4.1 min (12 faces) on 16 vCPUs, summing to 6.5 min.", "r²SCAN relaxation in a fixed cell, 7 runs (cell with vacuum): from 42 s (24 atoms, 49 k-points, 4 steps) to 4.4 min (60 atoms, 15 k-points, 4 steps) on 16 vCPUs (Intel Xeon), summing to 16 min.", "r²SCAN single point, 11 runs: from 14 s (24 atoms, 100 k-points, cell with vacuum) to 5.5 min (48 atoms, 60 k-points, cell with vacuum) on 16 vCPUs, summing to 17 min.", "r²SCAN single point, 3 runs (6 atoms): from 28 s (1,500 k-points) to 1.7 min (1,728 k-points) on 4 vCPUs (Intel Xeon), summing to 3.7 min.", "Together these used 11 vCPU-hours.", "These runs were for 7 cuts of its faces together."]}}